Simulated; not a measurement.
{"formula": "La3AgGeS7", "space_group": "P6_3", "property": "barrier to an ion's migration", "of": {"ion": "Ag", "charge": 1, "mechanism": "interstitial", "path": "the easiest"}, "method": {"name": "HSE06 in a supercell, on paths from nudged elastic bands in the learned potential PET-MAD", "program": "The DFT code, with UPET 0.3.1 and ASE 3.30 for the paths", "known_error": "In our tests on 21 barriers of charged defects in insulators, nearly all of them vacancies, HSE06 missed the measured one by 0.16 eV on average and was too low in 17, where r²SCAN missed by 0.13 eV."}, "notes": ["The barrier is the least energy, above the lowest form of one isolated interstitial, at which the hops that were found join into an endless path. The energy to make the interstitial, its binding to other defects, and zero-point motion are left out.", "The supercell has 48 atoms and repeats every 10.5 Å, with the crystal's lattice held. The interstitial is made by adding Ag⁺, against a uniform background charge, so no polaron goes with it. The lattice is r²SCAN's, and HSE06's own could give another barrier. The potential has no notion of charge, so its own energies may be those of another charge.", "The potential's own figures, the hops' lengths and the size corrections come from structures that the learned potential PET-MAD relaxed and DFT didn't. The potential was trained on r²SCAN, and has no notion of charge.", "Each energy has its own size correction, for the strain between the defect and its periodic copies, which the potential finds in a cell of 288 atoms.", "HSE06 samples the supercell's whole zone with one special k-point.", "The search follows a limited number of forms and hops, and can miss a lower path.", "Fixed settings of the search for hops, unless a run says otherwise: BFGS relaxes the defect's forms to 0.015 eV/Å or for 150 steps, whichever comes first. Each hop is first relaxed halfway along, in up to 5 of the roomiest ways past the atoms in between. Only hops that may bear on a barrier, and a few more, get a band, by one of those ways. Another way gets one only if its middle lies below that band's top, so a lower way can be missed. A band starts with 5 to 9 images between its ends, and has springs of 1 eV/Å² and the improved tangent. FIRE moves it to 0.3 eV/Å or for 25 steps, and then, with its top image climbing and looser limits for the others, to 0.04 eV/Å or for 80 steps. A band that passes a resting place is split there. A top image that hasn't settled is then moved on its own, by BFGS. A hop is given up if its ends relax to other places, if over 0.12 eV/Å is left on its top image, or if an atom jumps over 2.2 Å between images. In a larger cell BFGS relaxes each form and saddle to 0.01 eV/Å or for 110 steps, with a saddle kept from moving along its unstable mode, or along its band if none is found. It counts as lost there if its fastest atom's distance to one of its 4 nearest neighbours changes by over 0.3 Å. Any band still running 120 minutes into the search is stopped, and so is any relaxation at 180 minutes.", "Fixed settings of the denser bands in PET-MAD: up to 12 hops that still have no saddle, and may decide the easiest path or the barrier that was asked for, get such bands from two starts, and keep the lower. Those have 7 to 35 images between their ends, whatever number the run has set, and springs of 5 eV/Å². FIRE moves them whole for up to 250 steps, and only then do their top images climb, by BFGS. They are given up 220 minutes into the search, and in this potential the search's other two limits on time are 180 minutes longer than usual.", "Fixed settings of DFT's correction of a hop: it takes up to 10 quasi-Newton steps, which start from the potential's force constants and move no atom over 0.2 Å. They end once the next is predicted to change the energy by under 0.02 eV, or 0.06 after the last that is allowed, and that change is added. A saddle whose first forces reach 0.15 eV/Å (rms) is also tested by a step off it, if any step is left. HSE06 takes its own such steps after the semilocal functional's, from that one's geometry and force constants wherever it has settled the cell.", "The remaining notes are on the crystal's structure and ground state.", "r²SCAN puts Cu's and Ag's filled d levels too high, so such a compound's gap is typically 0.6 to 1.1 eV too narrow, and can close."], "structure": {"cell": {"a": 10.502, "c": 5.877}, "sites": [["Ag", "2a", 0, 0, 0], ["La", "6c", 0.1238, 0.359, 0.0424], ["Ge", "2b", "1/3", "2/3", 0.6284], ["S", "2b", "1/3", "2/3", 0.2566], ["S", "6c", 0.0908, 0.2646, 0.5275], ["S", "6c", 0.1114, 0.5892, 0.7787]], "relaxed_in": "r²SCAN", "starting_structure": "a calculated one from the Materials Project"}, "values": {"barrier_eV": 0.28, "path_crosses_the_crystal": "along c", "hops_calculated_in_DFT": [{"between": "form B and form C", "length_Å": 2.22, "saddle_above_the_lowest_form_eV": 0.26}, {"between": "form A and form C", "length_Å": 1.32, "saddle_above_the_lowest_form_eV": 0.28}], "energy_above_the_lowest_form_eV": {"form A": 0.0, "form B": 0.02, "form C": 0.26}, "neighbours_of_the_moving_ion": {"at_the_limiting_saddle": "4 S at 2.37 to 2.67 Å and 1 Ge at 2.81 Å", "nearest_other_atom_there": "La at 3.03 Å", "nearest_S_there_had_they_not_moved": "2.09 to 2.75 Å"}, "size_correction_in_the_barrier_eV": 0.02, "by_the_learned_potential_alone": {"barrier_eV": 0.2, "energies_along_the_limiting_hop_without_size_correction_eV": [0.0, 0.02, 0.07, 0.13, 0.16, 0.18, 0.16], "limiting_hop_bows_by_Å": 0.1}}, "ground_state": {"method": "r²SCAN", "program": "dft", "energy_above_hull_meV_per_atom": 0, "magnetic_order": "none"}, "notes_on_the_results": {"notes": ["As the potential relaxes it, without DFT, the interstitial can rest in several forms. Form A is at (0.11, 0.64, 0.36), with 4 S at 2.47 to 2.65 Å, 1 Ge at 3.00 Å and 2 La at 3.04 to 3.10 Å. Form B, which is 0.02 eV higher, is at (0.07, 0.62, 0.16), with 4 S at 2.40 to 2.61 Å and 3 La at 2.92 to 3.27 Å. Form C, which is 0.16 eV higher, is at (0.11, 0.52, 0.40), with 4 S at 2.37 to 2.62 Å, 1 Ge at 2.81 Å and 2 La at 3.07 to 3.49 Å.", "The path also needs 1 other kind of hop, with a lower saddle, which this calculation left to the potential.", "For comparison, r²SCAN by the DFT code puts the limiting saddle 0.30 eV above the same form of the interstitial, with the same correction for the cell's size, where HSE06 has 0.28.", "On the interstitial as r²SCAN had relaxed it, HSE06 found forces of 0.07 eV/Å (rms), and took 1 step, which moved atoms by up to 0.05 Å. On the saddle as r²SCAN had relaxed it, HSE06 found forces of 0.06 eV/Å (rms), for which the change from relaxing, under 0.02 eV, was only estimated.", "Of 10 candidate hops, the potential has a finished band for 7. The search dropped 3 of the 10 beforehand, for lying over about 5 eV halfway or for sliding to another resting place. With no correction for the cell's size, it has the limiting hop's top at 0.18 eV. The lowest hops that this calculation left to the potential are one from form A to form B, of 1.25 Å, with its top at 0.12 eV; one from form A to form C, of 2.98 Å, at 0.57 eV.", "HSE06's barrier was sought only for the easiest path. In the semilocal functional, the easiest path takes 0.30 eV, and joining hops into one network in all three directions takes 0.60 eV, by a calculation that rests partly on structures which only the potential relaxed.", "In the supercell the potential has 0.22 eV for the saddle that limits its own easiest path, and on the same structures, with no atom moved, a second potential, PET-OMat, has 0.22 eV."]}, "run_times": {"this_property": ["HSE06 single point, 7 runs: from 33 s (24 atoms, 12 k-points) to 45 s (49 atoms, 1 k-point, charged cell) on 16 vCPUs (AMD EPYC), summing to 4.7 min.", "r²SCAN single point, 8 runs: from 15 s (24 atoms, 12 k-points) to 25 s (49 atoms, 1 k-point, charged cell) on 4 vCPUs (AMD EPYC), summing to 2.7 min.", "The learned potential PET-MAD, relaxations and nudged elastic bands for an interstitial's hops, then single points of the smaller cell in PET-OMat (49 atoms, at least 7 paths, minima and saddles relaxed again with 289 atoms): 6.8 min on 16 vCPUs (AMD EPYC).", "The learned potential PET-MAD, finite-difference Hessian to precondition DFT's steps, 5 runs (49 atoms): 35 to 36 s each on 4 vCPUs (AMD EPYC), summing to 3.0 min.", "r²SCAN single point, 5 runs (49 atoms, 1 k-point, charged cell): 16 to 23 s each on 4 vCPUs (AMD EPYC), summing to 1.7 min.", "Together these used 3.5 vCPU-hours."]}}